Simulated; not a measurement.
{"material": "amorphous SiO₂/largely crystalline HfO₂ with an oxide layer of 75% Gd and 25% Mg", "family": "dipole layers between amorphous silica and largely crystalline hafnia", "design": {"dopant": "Gd", "codopant": "Mg", "share": 25}, "added_cations_1e14_per_cm2": {"Gd": 5.44, "Mg": 1.81}, "method": "Learned potentials made this structure. NEP89 quenched the two films, and PET-MAD relaxed them, and then, with every mass set to 25 u, melted the middle of the stack at 5000 K, held it at 3200 K for 4.5 ps, cooled it to 1400 K in 9 ps and then to 100 K, and relaxed it. r²SCAN in VASP at 420 eV (PAW, Γ point, dipole correction) then relaxed it for up to 12 steps, towards 0.12 eV/Å. Atoms tagged 0 stayed where the potentials put them, and those tagged 2 moved as one body. A threshold shift is the vacuum step of a blank, which is the same stack with a layer of HfO₂, less this stack's. The learned potential is poor for open 4f shells, so it melted Y in place of Gd, and only the DFT relaxation tells the two apart. There Gd is trivalent, with its 4f electrons held in the core, so their levels are left out of the gap. Our DFT code has no PAW file of Eu, Gd or Yb with 4f in the core, so VASP calculated these cells. The undoped ones are our DFT code's.", "check_against_measurements": "This method missed its check: for six elements, differences between mean shifts were 0.32 V off, where 0.25 was allowed and predicting no change gives 0.44. That supports a large change's direction, and not its size. The other quantities are unchecked. Measured with Gd alone, in other stacks: about −0.35 V from a cap of unknown dose, though +0.11 V without the gate's silicon overlayer (Caraveo-Frescas et al., Applied Physics Letters, 2012).", "limits": "There is no silicon channel, gate metal or fixed charge, and the layer was put at the interface by hand. The potentials have no explicit long-range electrostatics. PET-MAD's energies favour large dipoles more than r²SCAN's do, so it probably exaggerates differences between layers. The slab's free faces can set its gap. The melt's height is fixed by an assumed volume for each oxide, which the added thickness mostly repeats.", "note": "This is one small glass. Its step scatters from glass to glass by 0.6 to 1.2 V, depending on the layer, so only the mean of many is a prediction. A state's shares are of its weight inside VASP's PAW spheres, and another division would give other shares.", "zero_of_the_shifts": "The blank only adds HfO₂ to HfO₂, which should shift nothing, yet its vacuum step lies 0.26 ± 0.05 V from that of the stack with no layer, for an unknown cause. So the zero of these shifts is unsure by about that much, and those from the blank were mostly more negative than the measured ones.", "threshold_shift_of_all_cells_V": {"mean": -0.456, "standard_error": 0.075, "cells": 126, "mean_from_the_stack_with_no_layer": -0.186}, "r2SCAN": {"vacuum_step_hafnia_less_silica_eV": -2.198, "slab_gap_eV": 3.338, "highest_filled_state_shares": {"O": 0.95, "Si": 0.01, "Hf": 0.0, "Mg": 0.0, "Gd": 0.04}, "lowest_empty_state_shares": {"O": 0.15, "Si": 0.0, "Hf": 0.8, "Mg": 0.0, "Gd": 0.04}, "threshold_shift_V": 0.81, "largest_force_left_eV_per_angstrom": 0.161, "dopants": {"Gd": {"effective_coordination_number": 4.95, "oxygen_bond_angstrom": 2.284, "share_of_its_oxygens_on_Si": 0.73, "share_of_its_oxygens_on_Hf": 0.38}, "Mg": {"effective_coordination_number": 4.85, "oxygen_bond_angstrom": 2.066, "share_of_its_oxygens_on_Si": 0.82, "share_of_its_oxygens_on_Hf": 0.27}}, "Si_O_Si_bridges": 36, "oxygens_on_one_Si": 24, "O_O_bonds": 0}, "structure_from_the_learned_potentials": {"cell_angstrom": [10.5, 10.5, 29.0], "elements": "O O O Si O O Si Si O O O O O O Si O O Si Si O O O Si O O Si Si Si Si O O O Si Si O O O O O O O O O Si O Si O O O O O O Si Si Si O Si O Si O Si O O Si O Si Si O O O O O O O Hf O O O Hf O O O Hf O O O O Hf Hf Hf O Hf Hf Hf O Hf Hf O Hf O Hf Hf O O O Hf Hf O O O O O Hf O O O Hf O O O Hf Hf O Hf O Hf Hf O O O O O O O O O Hf O O O O O O O O O Mg O Gd Gd Gd Gd Mg O O Gd Gd O O O O O O", "tags": "0010101110110011100001100000111101010111100011001100110001111111000011002121222112111212221121211121112122122111121222122221211111122211222212121111111111111111111", "positions_angstrom": [[1.993, 1.491, 8.932], [4.124, 2.274, 7.535], [4.316, 1.317, 10.056], [9.264, 4.665, 6.011], [9.39, 9.012, 13.079], [5.684, 2.677, 5.504], [4.302, 10.259, 9.591], [4.774, 2.662, 13.561], [8.399, 9.757, 10.54], [8.797, 4.752, 7.566], [0.682, 10.388, 11.346], [1.504, 5.814, 9.761], [2.145, 7.383, 7.996], [10.11, 0.345, 8.688], [8.373, 4.778, 11.351], [3.436, 10.251, 14.857], [2.953, 3.581, 9.953], [0.971, 0.713, 7.925], [4.201, 2.12, 5.93], [4.209, 0.537, 5.568], [8.827, 8.846, 6.021], [6.732, 4.806, 11.373], [8.562, 0.233, 9.249], [0.707, 1.694, 6.642], [6.186, 9.282, 6.0], [2.077, 8.446, 6.763], [9.853, 7.606, 6.331], [4.667, 9.713, 6.388], [5.995, 5.593, 10.078], [6.094, 5.26, 16.453], [9.099, 3.865, 12.596], [10.472, 2.87, 14.377], [0.854, 7.152, 8.96], [7.286, 6.337, 16.163], [7.365, 2.613, 7.635], [4.346, 5.696, 10.113], [4.688, 10.034, 7.977], [2.797, 9.642, 9.895], [2.34, 8.609, 12.295], [0.635, 8.176, 10.168], [4.845, 4.255, 13.213], [10.065, 7.369, 7.957], [2.804, 2.816, 5.357], [7.881, 3.848, 8.552], [5.231, 9.606, 10.78], [10.072, 2.554, 12.8], [1.689, 9.894, 7.367], [1.978, 3.761, 7.634], [4.57, 6.938, 13.158], [8.763, 4.033, 9.949], [3.549, 8.567, 6.087], [7.71, 10.076, 8.024], [3.851, 5.531, 13.268], [2.845, 5.18, 10.452], [2.926, 2.761, 8.502], [8.186, 3.61, 5.338], [1.425, 3.113, 6.248], [0.643, 6.567, 14.461], [2.723, 9.914, 16.263], [0.677, 10.496, 13.946], [10.2, 10.344, 12.644], [7.883, 1.562, 9.846], [1.008, 2.448, 12.137], [1.675, 9.139, 10.952], [9.304, 6.249, 5.594], [7.235, 2.443, 6.012], [7.643, 9.903, 6.413], [7.726, 0.898, 5.722], [8.967, 6.201, 11.755], [6.46, 4.641, 8.832], [0.268, 4.088, 5.678], [0.856, 7.983, 5.779], [8.401, 4.733, 23.61], [3.255, 5.413, 14.863], [1.856, 2.98, 23.234], [6.516, 0.37, 16.272], [8.398, 1.233, 23.605], [0.385, 9.981, 21.848], [9.771, 8.23, 22.135], [1.994, 8.111, 19.272], [2.712, 5.251, 12.093], [0.383, 2.982, 21.846], [9.637, 8.032, 17.767], [8.891, 8.248, 19.752], [7.918, 6.887, 17.624], [3.108, 9.988, 21.65], [4.22, 1.19, 19.917], [1.857, 9.981, 23.236], [1.857, 6.479, 23.229], [7.108, 6.48, 23.237], [1.569, 0.42, 19.445], [3.338, 3.088, 19.496], [4.523, 8.233, 22.132], [3.096, 9.736, 19.556], [3.151, 8.233, 23.602], [10.058, 4.901, 14.576], [0.434, 4.501, 18.361], [1.999, 8.437, 16.08], [7.104, 2.98, 23.234], [4.375, 4.784, 20.027], [8.245, 3.199, 19.535], [0.362, 1.225, 18.189], [0.708, 1.232, 23.662], [6.6, 9.472, 13.006], [3.151, 4.73, 23.6], [9.771, 1.231, 22.134], [8.191, 10.259, 19.564], [5.96, 8.234, 23.662], [5.633, 2.98, 21.844], [0.772, 4.613, 16.179], [9.544, 1.318, 20.031], [9.536, 10.12, 18.036], [5.639, 0.705, 17.911], [3.11, 6.482, 21.646], [8.459, 5.441, 15.458], [5.636, 6.482, 21.847], [4.518, 1.23, 22.134], [0.71, 4.734, 23.66], [3.758, 10.018, 17.57], [8.359, 9.981, 21.651], [7.106, 9.981, 23.234], [9.769, 4.731, 22.135], [8.401, 8.231, 23.608], [4.434, 4.3, 16.43], [0.71, 8.228, 23.66], [3.077, 6.449, 19.533], [1.866, 6.39, 16.09], [4.565, 2.873, 17.844], [6.47, 9.603, 18.837], [0.476, 6.535, 17.72], [1.706, 2.845, 18.279], [8.358, 6.481, 21.652], [0.386, 6.48, 21.84], [5.959, 4.731, 23.659], [9.465, 8.556, 15.902], [1.878, 4.845, 19.712], [4.522, 4.731, 22.13], [5.957, 1.23, 23.66], [3.104, 2.976, 21.647], [3.15, 1.232, 23.61], [4.495, 8.003, 20.014], [8.355, 2.984, 21.65], [9.711, 4.64, 19.968], [5.637, 9.982, 21.841], [6.586, 7.059, 10.077], [9.6, 2.948, 17.964], [2.615, 1.908, 11.091], [6.137, 1.938, 13.223], [4.376, 9.022, 12.971], [2.018, 1.634, 14.415], [7.757, 8.019, 11.561], [7.038, 6.748, 19.742], [0.344, 8.555, 14.479], [1.566, 0.575, 16.539], [7.062, 4.709, 19.395], [6.65, 0.786, 11.454], [7.614, 9.508, 14.944], [3.534, 1.871, 12.83], [9.197, 1.171, 12.618], [6.793, 7.589, 15.326], [7.122, 1.564, 19.014], [3.285, 5.707, 17.496], [4.17, 2.74, 15.129]]}, "structure_after_r2SCAN": {"cell_angstrom": [10.5, 10.5, 29.0], "elements": "O O O Si O O Si Si O O O O O O Si O O Si Si O O O Si O O Si Si Si Si O O O Si Si O O O O O O O O O Si O Si O O O O O O Si Si Si O Si O Si O Si O O Si O Si Si O O O O O O O Hf O O O Hf O O O Hf O O O O Hf Hf Hf O Hf Hf Hf O Hf Hf O Hf O Hf Hf O O O Hf Hf O O O O O Hf O O O Hf O O O Hf Hf O Hf O Hf Hf O O O O O O O O O Hf O O O O O O O O O Mg O Gd Gd Gd Gd Mg O O Gd Gd O O O O O O", "tags": "0010101110110011100001100000111101010111100011001100110001111111000011002121222112111212221121211121112122122111121222122221211111122211222212121111111111111111111", "positions_angstrom": [[1.993, 1.491, 8.932], [4.124, 2.274, 7.535], [4.345, 1.212, 10.107], [9.264, 4.665, 6.011], [9.416, 8.945, 12.905], [5.684, 2.677, 5.504], [4.329, 10.171, 9.587], [4.699, 2.601, 13.42], [8.417, 9.766, 10.509], [8.797, 4.752, 7.566], [0.714, 10.408, 11.267], [1.48, 5.782, 9.71], [2.145, 7.383, 7.996], [10.11, 0.345, 8.688], [8.323, 4.808, 11.339], [3.46, 10.207, 14.677], [2.984, 3.55, 9.948], [0.971, 0.713, 7.925], [4.201, 2.12, 5.93], [4.209, 0.537, 5.568], [8.827, 8.846, 6.021], [6.693, 4.921, 11.324], [8.573, 0.245, 9.227], [0.707, 1.694, 6.642], [6.186, 9.282, 6.0], [2.077, 8.446, 6.763], [9.853, 7.606, 6.331], [4.667, 9.713, 6.388], [5.965, 5.61, 9.966], [6.131, 5.247, 16.242], [8.978, 3.795, 12.519], [10.378, 2.819, 14.239], [0.854, 7.152, 8.96], [7.328, 6.31, 15.917], [7.365, 2.613, 7.635], [4.318, 5.713, 10.027], [4.688, 10.034, 7.977], [2.837, 9.549, 9.961], [2.193, 8.565, 12.385], [0.623, 8.143, 10.185], [4.816, 4.168, 12.992], [10.065, 7.369, 7.957], [2.804, 2.816, 5.357], [7.881, 3.848, 8.552], [5.298, 9.468, 10.705], [9.98, 2.503, 12.671], [1.689, 9.894, 7.367], [1.978, 3.761, 7.634], [4.646, 6.882, 12.91], [8.743, 4.089, 9.945], [3.549, 8.567, 6.087], [7.71, 10.076, 8.024], [3.901, 5.491, 13.106], [2.831, 5.162, 10.386], [2.926, 2.761, 8.502], [8.186, 3.61, 5.338], [1.425, 3.113, 6.248], [0.747, 6.454, 14.206], [2.781, 9.785, 16.066], [0.589, 10.5, 13.845], [10.153, 10.323, 12.512], [7.932, 1.598, 9.816], [0.899, 2.474, 11.973], [1.658, 9.098, 10.976], [9.304, 6.249, 5.594], [7.235, 2.443, 6.012], [7.643, 9.903, 6.413], [7.726, 0.898, 5.722], [8.966, 6.171, 11.88], [6.418, 4.567, 8.806], [0.268, 4.088, 5.678], [0.856, 7.983, 5.779], [8.478, 4.529, 23.326], [3.379, 5.399, 14.703], [1.933, 2.776, 22.95], [6.591, 0.38, 16.093], [8.475, 1.03, 23.322], [0.462, 9.778, 21.565], [9.848, 8.027, 21.851], [2.068, 7.952, 19.054], [2.683, 5.251, 12.016], [0.46, 2.779, 21.563], [9.748, 7.869, 17.514], [8.98, 8.084, 19.501], [8.018, 6.789, 17.365], [3.185, 9.784, 21.367], [4.318, 1.008, 19.665], [1.934, 9.777, 22.952], [1.934, 6.276, 22.946], [7.185, 6.277, 22.954], [1.684, 0.281, 19.215], [3.386, 2.909, 19.232], [4.6, 8.029, 21.849], [3.173, 9.561, 19.3], [3.228, 8.029, 23.318], [10.049, 4.881, 14.275], [0.507, 4.321, 18.077], [2.122, 8.29, 15.877], [7.181, 2.776, 22.951], [4.434, 4.596, 19.765], [8.328, 3.029, 19.26], [0.416, 1.052, 17.995], [0.785, 1.028, 23.378], [6.62, 9.468, 12.927], [3.228, 4.526, 23.317], [9.848, 1.027, 21.851], [8.26, 10.072, 19.291], [6.037, 8.031, 23.379], [5.71, 2.776, 21.561], [0.796, 4.513, 15.903], [9.636, 1.117, 19.767], [9.598, 9.957, 17.765], [5.697, 0.602, 17.724], [3.187, 6.279, 21.363], [8.482, 5.436, 15.167], [5.712, 6.279, 21.564], [4.595, 1.026, 21.851], [0.787, 4.53, 23.376], [3.84, 9.886, 17.349], [8.436, 9.778, 21.368], [7.183, 9.777, 22.951], [9.846, 4.528, 21.851], [8.478, 8.027, 23.324], [4.512, 4.232, 16.26], [0.787, 8.025, 23.377], [3.119, 6.264, 19.275], [1.899, 6.261, 15.846], [4.64, 2.744, 17.631], [6.539, 9.446, 18.57], [0.566, 6.374, 17.519], [1.764, 2.674, 18.001], [8.435, 6.277, 21.368], [0.462, 6.277, 21.557], [6.036, 4.527, 23.376], [9.634, 8.355, 15.658], [1.946, 4.652, 19.447], [4.599, 4.527, 21.847], [6.034, 1.027, 23.377], [3.181, 2.773, 21.364], [3.227, 1.029, 23.326], [4.574, 7.792, 19.745], [8.432, 2.781, 21.367], [9.807, 4.423, 19.713], [5.714, 9.778, 21.558], [6.622, 7.041, 9.844], [9.675, 2.768, 17.706], [2.513, 1.817, 11.015], [6.081, 1.89, 13.158], [4.397, 8.998, 12.905], [1.933, 1.646, 14.369], [7.673, 7.996, 11.46], [7.065, 6.603, 19.449], [0.498, 8.44, 14.139], [1.595, 0.395, 16.383], [7.167, 4.535, 19.064], [6.599, 0.792, 11.361], [7.762, 9.519, 14.799], [3.439, 1.806, 12.732], [9.119, 1.116, 12.501], [6.831, 7.606, 15.148], [7.206, 1.389, 18.825], [3.312, 5.538, 17.28], [4.11, 2.728, 14.978]]}, "run_times": ["melt and quench of 2 cells with the learned potential PET-MAD, 64 runs (163 atoms): 2,871 to 4,697 s each on 4 vCPUs (AMD EPYC).", "r²SCAN relaxation in VASP, 126 runs (163 atoms): 988 to 4,144 s each on 16 vCPUs (AMD EPYC, Intel Xeon).", "HSE06 single point in VASP, 4 runs (163 atoms): 1,244 to 1,640 s each on 16 vCPUs (AMD EPYC, Intel Xeon)."]}